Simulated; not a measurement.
{"formula": "MgTeO3", "space_group": "Pnma", "property": "electronic permittivity and Born charges", "method": {"name": "HSE06 perturbation theory, with the ions held, on the structure from r²SCAN", "program": "dft", "known_error": "In our tests of HSE06 on 19 crystals without moments, the electronic permittivity was typically 2% from the measured one, and at worst 35% too low."}, "notes": ["The indices and the reflectance, at normal incidence, hold well below the gap and above the vibrations, and the polarisability is by Clausius and Mossotti's relation. A single permittivity is a mean over directions, and the single index and the reflectance follow from the mean electronic permittivity. The principal indices are listed lowest first, and the birefringence is their spread.", "Tensors have x along a and y in the plane of a and b, and a Born tensor is that of the atom at its site's listed position, with a row for each direction of the field. An element's sites are numbered in the structure's order.", "The structure's stability wasn't tested in HSE06.", "The values leave out spin–orbit coupling.", "The remaining notes are on the crystal's structure and ground state.", "The gap in r²SCAN is typically 20 to 30% too narrow, by our tests."], "caution": "The crystal's structure or ground state is in some doubt; see the notes after the results.", "values": {"electronic_permittivity": 4.15, "refractive_index": 2.04, "principal_refractive_indices": [1.937, 2.05, 2.119], "birefringence": 0.182, "reflectance_below_the_gap": 0.116, "electronic_polarisability_Å3_per_formula_unit": 7.41, "electronic_permittivity_tensor": [[3.75, 0, 0], [0, 4.49, 0], [0, 0, 4.2]], "born_charges_e": [{"site": "Mg", "mean": 2.32, "tensor": [[2.31, -0.02, 0.28], [0.11, 2.2, 0.36], [-0.21, -0.34, 2.44]]}, {"site": "Te", "mean": 4.07, "tensor": [[3.6, 0, 0], [0, 4.82, 0], [0.34, 0, 3.79]]}, {"site": "O1", "mean": -2.07, "tensor": [[-1.68, 0, -0.35], [0, -1.58, 0], [-0.64, 0, -2.93]]}, {"site": "O2", "mean": -2.16, "tensor": [[-2.12, 0.19, -0.27], [0.64, -2.72, 0.03], [-0.57, 0.21, -1.65]]}]}, "structure": {"cell": {"a": 5.999, "b": 7.641, "c": 5.292}, "sites": [["Mg", "4a", 0, 0, 0], ["Te", "4c", 0.009, 0.25, 0.4871], ["O", "4c", 0.4477, 0.25, 0.6604], ["O", "8d", 0.1814, 0.5672, 0.6413]], "relaxed_in": "r²SCAN", "starting_structure": "a guess, made by putting other elements into another crystal's structure, and relaxing or resizing it with learned potentials"}, "ground_state": {"method": "r²SCAN", "program": "dft", "energy_above_hull_meV_per_atom": 62, "magnetic_order": "none"}, "notes_on_the_results": {"notes": ["The remaining notes are on the crystal's structure and ground state.", "Only estimates put some other structures of this formula higher, so one may still be lower. They rest partly on a stored DFT result in the DFT code's r²SCAN+rVV10, shifted by a fit to the scale of the DFT code's r²SCAN, and partly on a structure that a learned potential relaxed, and DFT didn't."]}, "run_times": {"this_property": ["HSE06 single point (20 atoms, 12 k-points): 13 s on 16 vCPUs (Intel Xeon).", "HSE06 DFPT permittivity and Born charges with their ground state (20 atoms, 12 k-points, further k-points of its own for the field's response): 95 s on 16 vCPUs (Intel Xeon).", "Together these used 29 vCPU-minutes."]}}